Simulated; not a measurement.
{"subject": "A step of wet etching: the Si–N bond of Si(CH₃)(OH)₂–NHSiH₃, attacked in water by H₂F₃⁻, with 3 further water molecules", "context": "The cluster is a free molecule that stands for one site of SiCN, with no lattice to hold it. The etchant is met in concentrated HF. Clusters and etchants are crossed systematically, so this needn't be a workable etch, and one step's rate isn't a film's etch rate.", "cluster_smiles": "C[Si:1](O)(O)[NH:2][SiH3]", "etchant_smiles": "[F-:3].F.F", "numbered_atoms": "1 is the centre, 2 leaves it, and 3 or an atom like it attacks. Protons on N, O, S and halogens are free to move, so the names are of the starting forms.", "total_charge": -1, "method": {"search": "A learned potential (OrbMol-v2), with a correction for the solvent that we fitted to DFT, searched at random for the complexes, intermediates and saddles, with protons passing directly or by way of the other molecules. It kept only paths on which the named etchant breaks the named bond, though a water may bind the centre too, and which leave the cluster's other bonds whole. So an attack by another of the molecules, on another bond or on a capping group may be faster. Most of that search ran on a quicker network that we taught to copy the potential, which then refined the lowest. All structures are closed shells, so no path by way of radicals, or of the solid's own electrons and holes, was searched.", "structures_and_vibrations": "B3LYP-D4 in PySCF, in a C-PCM continuum of water with SMD's radii (but at least 2 Å for metals), then converged the lowest candidates, followed each saddle downhill to both its ends by relaxations in short steps, and gave the vibrations, by differences of its forces. Its basis is def2-SVP on H to F, and def2-TZVP on heavier atoms without the main groups' f functions, with diffuse functions on N, chalcogens and halogens. Every structure, vibration and energy here is from DFT or beyond. ", "energies": "Final energies are single points by PySCF, in the def2-TZVPD basis with density fitting, in SMD's continuum of water at 25 °C, with SMD18's radii for Br and I and at least 2 Å for each metal. Elements past Kr have def2's scalar-relativistic core potentials, and there is no other relativity, no spin–orbit coupling and no counterpoise correction. The second continuum is C-PCM, with 1.2 times the van der Waals radii (1.32 Å for H, and at least 2.4 Å for metals) and no surface tensions. The values in a vacuum are on the same structures. There most ions with two or more negative charges don't bind their last electrons, which only the basis holds in. CCSD(T) is a composite estimate of its basis limit in a vacuum, with ωB97M-V's solvation energy added: Hartree–Fock in quadruple zeta, MP2's correlation extrapolated from triple and quadruple zeta (both by PySCF), and Psi4's DLPNO-CCSD(T) less its local MP2 in triple zeta, with its normal cut-offs, but for a tight one on pairs and looser ones on triples. The bases are jun-cc-pV(n+d)Z for H, B to F and Al to Cl, cc-pwCVnZ for the d block, and aug-cc-pwCVnZ less its highest diffuse shell for the heavier p block, with core potentials from Cu on. The d block's outer cores and the heavier p block's d shells are correlated, and other cores are frozen. On 14 small reactions of ours, the local approximation was 0.014 eV (0.6% of their mean size) from canonical CCSD(T) on average, and at most 0.04 eV (3%), and bound every complex a little too weakly.", "charges_and_bond_orders": "Charges, Wiberg's bond orders (both in intrinsic atomic orbitals) and frontier levels are ωB97M-V's in SMD. Atoms are numbered by their lines in that point's own structure, and angles are in degrees.", "free_energies": "A free energy adds to each method's energy the zero-point and thermal terms of a rigid rotor and harmonic oscillator, with Grimme's free-rotor entropy for soft modes, at 1 mol/L. Each state is the lowest arrangement that was found for it, with no symmetry number or entropy of conformers, so values are for one bond. Changes of conformer and of hydrogen bonds, the moves of protons away from an intermediate's centre or within the reactants' and products' complexes, and a metal's uptake of water are all taken to be fast.", "barriers_and_rates": "The barrier is the largest rise in free energy along the path, from the separate reactants, their complex, or any intermediate that is reached before that rise's top. B3LYP-D4, with estimated thermal terms, judges which minima off the path are so reached. But where such a minimum seemed deep enough to raise the barrier, and its way in lay within about 30 kJ/mol of that top, ωB97M-V at 25 °C settles it for all methods. Every method's barrier is along the path that is lowest by ωB97M-V, which needn't be its own lowest. Rates are Eyring's, with no tunnelling or recrossing. The continuum is that of pure water at 25 °C at every temperature, which is a rough stand-in for a hot or concentrated bath, and its own entropy is counted in the energy. Bringing molecules together costs a gas's entropy here, so a barrier from the separate reactants probably grows too fast with temperature, by roughly 15 kJ/mol in 100 K, and these rates give no reliable activation energy."}, "known_errors": "These calculations missed their check against measurements, in every method. On 31 measured rates of molecules in water, ωB97M-V's barriers are 13 kJ/mol (17%) off on average, which is over a hundredfold in rate. It orders 49 of 53 clearly different pairs of molecules' rates rightly, but its differences are about as far off as the measured ones are large. Against 19 etch rates of Si, Ge and their compounds, each taken as one site's barrier, it's 27 kJ/mol (30%) off, and orders only 16 of 21 clear pairs rightly, so it doesn't predict selectivities. Its 22 activation energies are 30 kJ/mol (51%) too low on average. No molecule tested an oxidation, fluoride's attack on Si, or any bond of Si or Ge but Si–O, and nothing tested HfO₂, ZrO₂, a low-k film or any III–V compound but AlN. For Si–N bonds, ωB97M-V's barriers are 38 kJ/mol (40%) too low on average against six etch rates of silicon nitride, and they wrongly make it faster than silica in dilute HF. In our own tests, three new searches in place of the one, with an earlier and less thorough way of following them up, moved 102 barriers by 4 kJ/mol (6%) on average, 13 of them by over 10, and by at most 26. Converging and vibrating the structures again in a triple-zeta basis on every atom moved 21 smaller cases' barriers by 1.2 kJ/mol (1.4%) on average, and by at most 4. The forces leave out the grid's response. Adding it, on a finer grid, moved 34 structures' free energies by 0.3 kJ/mol on average (0.4% of a typical barrier), and by at most 3.", "separate_reactants": {"about": "The zero of every level is the cluster alone at 1 mol/L, and the etchant together with its waters at 1 mol/L, each in the continuum.", "cluster": {"centre": "Si2", "centre's_charge": 1.8, "centre's_neighbours": [{"atoms": "Si2–N5", "group": "NH(Si), which leaves", "length_ang": 1.716, "bond_order": 0.78, "charge": -1.21, "hydrogen_bonds_accepted": 0}, {"atoms": "Si2–C1", "group": "CH₃", "length_ang": 1.847, "bond_order": 0.8, "charge": -0.94, "angle_from_the_leaving_atom": 115}, {"atoms": "Si2–O3", "group": "OH", "length_ang": 1.658, "bond_order": 0.73, "charge": -0.91, "hydrogen_bonds_accepted": 0, "angle_from_the_leaving_atom": 102}, {"atoms": "Si2–O4", "group": "OH", "length_ang": 1.66, "bond_order": 0.74, "charge": -0.91, "hydrogen_bonds_accepted": 0, "angle_from_the_leaving_atom": 112}], "highest_filled_eV": -9.726, "lowest_empty_eV": 0.77, "imaginary_modes_counted_as_real_per_cm": ["8i"]}, "etchant_with_its_waters": {"molecules": "HF₂⁻ + HF + 3 H₂O", "highest_filled_eV": -11.493}}, "mechanism": "associative: the centre takes a new group, and the bond breaks afterwards", "lowest_path_found": [{"point": "the reactants' complex", "molecules": "Si₂CH₉NO₂ + HF₂⁻ + HF + 3 H₂O", "free_energy_at_25_C_kJ_per_mol": {"ωB97M-V": 13.9, "PBE0-D3(BJ)": 11.8, "r²SCAN-D4": 4.3, "LC-ωPBE-D3(BJ)": 19.7, "ωB97M-V in C-PCM": 19.5}, "energy_without_thermal_terms_by_ωB97M-V_kJ_per_mol": -55.0, "centre": "Si2", "centre's_charge": 1.78, "centre's_neighbours": [{"atoms": "Si2–N5", "group": "NH(Si), which leaves", "length_ang": 1.722, "bond_order": 0.78, "charge": -1.21, "hydrogen_bonds_accepted": 0}, {"atoms": "Si2–C1", "group": "CH₃", "length_ang": 1.849, "bond_order": 0.81, "charge": -0.94, "angle_from_the_leaving_atom": 110}, {"atoms": "Si2–O3", "group": "OH", "length_ang": 1.647, "bond_order": 0.77, "charge": -0.94, "hydrogen_bonds_accepted": 0, "angle_from_the_leaving_atom": 112}, {"atoms": "Si2–O4", "group": "OH", "length_ang": 1.666, "bond_order": 0.71, "charge": -0.9, "hydrogen_bonds_accepted": 1, "angle_from_the_leaving_atom": 109}]}, {"point": "saddle 1", "what": "Between the two ends of its descents, Si2–F9 forms.", "unstable_mode_per_cm": "146i", "that_mode_mostly_changes": ["Si2–F9"], "free_energy_at_25_C_kJ_per_mol": {"ωB97M-V": 51.9, "PBE0-D3(BJ)": 61.3, "r²SCAN-D4": 49.9, "LC-ωPBE-D3(BJ)": 59.1, "ωB97M-V in C-PCM": 66.9}, "energy_without_thermal_terms_by_ωB97M-V_kJ_per_mol": -25.6, "centre": "Si2", "centre's_charge": 1.78, "centre's_neighbours": [{"atoms": "Si2–N5", "group": "NH₂(Si), which leaves", "length_ang": 1.855, "bond_order": 0.55, "charge": -0.96, "hydrogen_bonds_accepted": 0}, {"atoms": "Si2–C1", "group": "CH₃", "length_ang": 1.849, "bond_order": 0.83, "charge": -0.91, "angle_from_the_leaving_atom": 112}, {"atoms": "Si2–O3", "group": "OH", "length_ang": 1.653, "bond_order": 0.78, "charge": -0.9, "hydrogen_bonds_accepted": 0, "angle_from_the_leaving_atom": 114}, {"atoms": "Si2–O4", "group": "OH", "length_ang": 1.669, "bond_order": 0.7, "charge": -0.94, "hydrogen_bonds_accepted": 0, "angle_from_the_leaving_atom": 97}, {"atoms": "Si2–F9", "group": "F", "length_ang": 2.246, "bond_order": 0.2, "charge": -0.68, "hydrogen_bonds_accepted": 2, "angle_from_the_leaving_atom": 79}]}, {"point": "intermediate 1", "what": "an adduct", "molecules": "Si₂CH₁₀NO₂F + HF₂⁻ + 3 H₂O", "free_energy_at_25_C_kJ_per_mol": {"ωB97M-V": 2.4, "PBE0-D3(BJ)": 10.3, "r²SCAN-D4": 0.0, "LC-ωPBE-D3(BJ)": 10.3, "ωB97M-V in C-PCM": 9.8}, "energy_without_thermal_terms_by_ωB97M-V_kJ_per_mol": -78.3, "centre": "Si2", "centre's_charge": 1.8, "centre's_neighbours": [{"atoms": "Si2–N5", "group": "NH₂(Si), which leaves", "length_ang": 2.091, "bond_order": 0.36, "charge": -0.95, "hydrogen_bonds_accepted": 0}, {"atoms": "Si2–C1", "group": "CH₃", "length_ang": 1.868, "bond_order": 0.79, "charge": -0.92, "angle_from_the_leaving_atom": 91}, {"atoms": "Si2–O3", "group": "OH", "length_ang": 1.665, "bond_order": 0.73, "charge": -0.9, "hydrogen_bonds_accepted": 1, "angle_from_the_leaving_atom": 89}, {"atoms": "Si2–O4", "group": "OH", "length_ang": 1.691, "bond_order": 0.68, "charge": -0.87, "hydrogen_bonds_accepted": 1, "angle_from_the_leaving_atom": 82}, {"atoms": "Si2–F7", "group": "F", "length_ang": 1.713, "bond_order": 0.5, "charge": -0.65, "hydrogen_bonds_accepted": 0, "angle_from_the_leaving_atom": 173}]}, {"point": "saddle 2", "what": "Between the two ends of its descents, Si2–N5 breaks.", "unstable_mode_per_cm": "136i", "that_mode_mostly_changes": ["Si2–N5"], "free_energy_at_25_C_kJ_per_mol": {"ωB97M-V": -2.2, "PBE0-D3(BJ)": 10.6, "r²SCAN-D4": 0.0, "LC-ωPBE-D3(BJ)": 9.8, "ωB97M-V in C-PCM": 10.7}, "energy_without_thermal_terms_by_ωB97M-V_kJ_per_mol": -74.3, "note": "By ωB97M-V, with the thermal terms, it lies under a neighbouring minimum, and so is no barrier from that side.", "centre": "Si2", "centre's_charge": 1.84, "centre's_neighbours": [{"atoms": "Si2–N5", "group": "NH₂(Si), which leaves", "length_ang": 2.44, "bond_order": 0.2, "charge": -0.98, "hydrogen_bonds_accepted": 0}, {"atoms": "Si2–C1", "group": "CH₃", "length_ang": 1.855, "bond_order": 0.8, "charge": -0.93, "angle_from_the_leaving_atom": 84}, {"atoms": "Si2–O3", "group": "OH", "length_ang": 1.638, "bond_order": 0.79, "charge": -0.93, "hydrogen_bonds_accepted": 0, "angle_from_the_leaving_atom": 86}, {"atoms": "Si2–O4", "group": "OH", "length_ang": 1.676, "bond_order": 0.69, "charge": -0.87, "hydrogen_bonds_accepted": 1, "angle_from_the_leaving_atom": 79}, {"atoms": "Si2–F7", "group": "F", "length_ang": 1.674, "bond_order": 0.55, "charge": -0.63, "hydrogen_bonds_accepted": 0, "angle_from_the_leaving_atom": 174}]}, {"point": "the products' complex", "molecules": "SiCH₅O₂F + SiH₆N⁺ + 2 F⁻ + 3 H₂O", "free_energy_at_25_C_kJ_per_mol": {"ωB97M-V": -31.6, "PBE0-D3(BJ)": -31.8, "r²SCAN-D4": -45.9, "LC-ωPBE-D3(BJ)": -23.4, "ωB97M-V in C-PCM": -23.4}, "energy_without_thermal_terms_by_ωB97M-V_kJ_per_mol": -121.9, "centre": "Si2", "centre's_charge": 1.88, "centre's_neighbours": [{"atoms": "Si2–N5", "group": "NH₃(Si), which leaves", "length_ang": 4.85, "bond_order": 0, "charge": -0.83, "hydrogen_bonds_accepted": 0}, {"atoms": "Si2–C1", "group": "CH₃", "length_ang": 1.835, "bond_order": 0.82, "charge": -0.94}, {"atoms": "Si2–O3", "group": "OH", "length_ang": 1.635, "bond_order": 0.78, "charge": -0.93, "hydrogen_bonds_accepted": 1}, {"atoms": "Si2–O4", "group": "OH", "length_ang": 1.63, "bond_order": 0.79, "charge": -0.93, "hydrogen_bonds_accepted": 1}, {"atoms": "Si2–F9", "group": "F", "length_ang": 1.633, "bond_order": 0.6, "charge": -0.6, "hydrogen_bonds_accepted": 0}]}], "barrier": {"at_25_C_kJ_per_mol": {"ωB97M-V": 51.9, "PBE0-D3(BJ)": 61.3, "r²SCAN-D4": 49.9, "LC-ωPBE-D3(BJ)": 59.1, "ωB97M-V in C-PCM": 66.9}, "range_over_the_methods_kJ_per_mol": 17.0, "that_range_as_percent_of_ωB97M-V's_barrier": 33, "by_ωB97M-V_it_runs": "from the separate reactants to saddle 1", "its_parts_by_ωB97M-V_kJ_per_mol": {"energy_in_a_vacuum": -48.7, "the_continuum": 23.1, "zero_point_energy": 18.8, "thermal_enthalpy": -1.1, "minus_T_times_entropy": 59.8}, "the_same_rise_by_the_structures'_B3LYP-D4_kJ_per_mol": 63.2}, "rates": [{"celsius": 25, "barrier_by_ωB97M-V_kJ_per_mol": 51.9, "log10_of_the_rate_per_second_with_1_mol_per_L_of_etchant": {"ωB97M-V": 3.7, "PBE0-D3(BJ)": 2.1, "r²SCAN-D4": 4.0, "LC-ωPBE-D3(BJ)": 2.4, "ωB97M-V in C-PCM": 1.1}, "log10_of_the_dilute_rate_constant_from_the_separate_reactants_by_ωB97M-V_L_per_mol_s": 3.7}, {"celsius": 80, "barrier_by_ωB97M-V_kJ_per_mol": 63.2, "log10_of_the_rate_per_second_with_1_mol_per_L_of_etchant": {"ωB97M-V": 3.5, "PBE0-D3(BJ)": 2.1, "r²SCAN-D4": 3.8, "LC-ωPBE-D3(BJ)": 2.5, "ωB97M-V in C-PCM": 1.3}}], "another_path": {"mechanism": "associative: the centre takes a new group, and the bond breaks afterwards", "points": ["the reactants' complex", {"point": "saddle 3", "what": "Between the two ends of its descents, Si2–F7 forms and H23 moves from F9 to O3.", "unstable_mode_per_cm": "132i", "that_mode_mostly_changes": ["Si2–F7"], "free_energy_at_25_C_kJ_per_mol": {"ωB97M-V": 53.2, "PBE0-D3(BJ)": 59.8, "r²SCAN-D4": 51.7, "LC-ωPBE-D3(BJ)": 61.5, "ωB97M-V in C-PCM": 55.7}, "energy_without_thermal_terms_by_ωB97M-V_kJ_per_mol": -12.8, "centre": "Si2", "centre's_charge": 1.77, "centre's_neighbours": [{"atoms": "Si2–N5", "group": "NH(Si), which leaves", "length_ang": 1.722, "bond_order": 0.78, "charge": -1.19, "hydrogen_bonds_accepted": 0}, {"atoms": "Si2–C1", "group": "CH₃", "length_ang": 1.859, "bond_order": 0.8, "charge": -0.92, "angle_from_the_leaving_atom": 119}, {"atoms": "Si2–O3", "group": "OH", "length_ang": 1.729, "bond_order": 0.59, "charge": -0.83, "hydrogen_bonds_accepted": 1, "angle_from_the_leaving_atom": 98}, {"atoms": "Si2–O4", "group": "OH", "length_ang": 1.677, "bond_order": 0.7, "charge": -0.88, "hydrogen_bonds_accepted": 1, "angle_from_the_leaving_atom": 118}, {"atoms": "Si2–F7", "group": "F", "length_ang": 2.231, "bond_order": 0.2, "charge": -0.65, "hydrogen_bonds_accepted": 1, "angle_from_the_leaving_atom": 82}], "other_changing_bonds": [{"atoms": "O3–H23", "length_ang": 1.329, "bond_order": 0.31}, {"atoms": "F9–H23", "length_ang": 1.051, "bond_order": 0.5}]}, {"point": "intermediate 2", "what": "an adduct", "molecules": "Si₂CH₁₀NO₂F + F⁻ + HF + 3 H₂O", "free_energy_at_25_C_kJ_per_mol": {"ωB97M-V": 36.5, "PBE0-D3(BJ)": 44.7, "r²SCAN-D4": 32.7, "LC-ωPBE-D3(BJ)": 42.9, "ωB97M-V in C-PCM": 55.8}, "energy_without_thermal_terms_by_ωB97M-V_kJ_per_mol": -38.7, "centre": "Si2", "centre's_charge": 1.77, "centre's_neighbours": [{"atoms": "Si2–N5", "group": "NH(Si), which leaves", "length_ang": 1.751, "bond_order": 0.73, "charge": -1.16, "hydrogen_bonds_accepted": 1}, {"atoms": "Si2–C1", "group": "CH₃", "length_ang": 1.863, "bond_order": 0.79, "charge": -0.92, "angle_from_the_leaving_atom": 120}, {"atoms": "Si2–O3", "group": "OH₂", "length_ang": 1.994, "bond_order": 0.34, "charge": -0.72, "hydrogen_bonds_accepted": 0, "angle_from_the_leaving_atom": 89}, {"atoms": "Si2–O4", "group": "OH", "length_ang": 1.673, "bond_order": 0.73, "charge": -0.91, "hydrogen_bonds_accepted": 0, "angle_from_the_leaving_atom": 120}, {"atoms": "Si2–F9", "group": "F", "length_ang": 1.739, "bond_order": 0.47, "charge": -0.61, "hydrogen_bonds_accepted": 1, "angle_from_the_leaving_atom": 91}]}, {"point": "saddle 4", "what": "Between the two ends of its descents, H22 moves from F8 to O12, H23 moves from O3 to F7 and H28 moves from O12 to N5.", "unstable_mode_per_cm": "842i", "that_mode_mostly_changes": ["N5–H28", "O12–H28"], "free_energy_at_25_C_kJ_per_mol": {"ωB97M-V": 62.3, "PBE0-D3(BJ)": 61.2, "r²SCAN-D4": 46.1, "LC-ωPBE-D3(BJ)": 64.3, "ωB97M-V in C-PCM": 68.4}, "energy_without_thermal_terms_by_ωB97M-V_kJ_per_mol": -15.5, "centre": "Si2", "centre's_charge": 1.77, "centre's_neighbours": [{"atoms": "Si2–N5", "group": "NH(Si), which leaves", "length_ang": 1.824, "bond_order": 0.61, "charge": -1.08, "hydrogen_bonds_accepted": 1}, {"atoms": "Si2–C1", "group": "CH₃", "length_ang": 1.871, "bond_order": 0.79, "charge": -0.91, "angle_from_the_leaving_atom": 121}, {"atoms": "Si2–O3", "group": "OH", "length_ang": 1.829, "bond_order": 0.48, "charge": -0.84, "hydrogen_bonds_accepted": 1, "angle_from_the_leaving_atom": 87}, {"atoms": "Si2–O4", "group": "OH", "length_ang": 1.688, "bond_order": 0.71, "charge": -0.88, "hydrogen_bonds_accepted": 1, "angle_from_the_leaving_atom": 117}, {"atoms": "Si2–F9", "group": "F", "length_ang": 1.745, "bond_order": 0.46, "charge": -0.67, "hydrogen_bonds_accepted": 0, "angle_from_the_leaving_atom": 88}], "other_changing_bonds": [{"atoms": "O3–H23", "length_ang": 1.318, "bond_order": 0.33}, {"atoms": "N5–H28", "length_ang": 1.367, "bond_order": 0.36}, {"atoms": "F7–H23", "length_ang": 1.058, "bond_order": 0.49}, {"atoms": "F8–H22", "length_ang": 1.424, "bond_order": 0.21}, {"atoms": "O12–H22", "length_ang": 1.04, "bond_order": 0.63}, {"atoms": "O12–H28", "length_ang": 1.169, "bond_order": 0.47}]}, "intermediate 1", "saddle 2", "the products' complex"], "barrier_at_25_C_kJ_per_mol": {"ωB97M-V": 62.3, "PBE0-D3(BJ)": 61.2, "r²SCAN-D4": 51.7, "LC-ωPBE-D3(BJ)": 64.3, "ωB97M-V in C-PCM": 68.4}}, "net_reaction": {"about": "That bond's reaction with the neutral reagent, between separate molecules in the continuum with no explicit water, each at 1 mol/L but for water, which is pure. Against eight measured equilibria, ωB97M-V's net reactions are 28 kJ/mol (109%) too favourable for the four in which HF replaces a borate's OH, and 6 (47%) off on average for the rest. Against the NBS tables (Wagman et al., J. Phys. Chem. Ref. Data 11, Suppl. 2, 1982), ωB97M-V in SMD hydrates a lone HF 14 kJ/mol (43%) too weakly, and a water 4 kJ/mol (16%) too strongly, which by itself makes the side with HF too high.", "smiles": "C[Si](O)(O)N[SiH3] + F >> C[Si](O)(O)F + N[SiH3]", "free_energy_at_25_C_kJ_per_mol": {"ωB97M-V": -77.1, "PBE0-D3(BJ)": -72.8, "r²SCAN-D4": -81.3, "LC-ωPBE-D3(BJ)": -72.3, "CCSD(T)": -75.5, "ωB97M-V in C-PCM": -78.0}, "energy_without_thermal_terms_by_ωB97M-V_kJ_per_mol": -72.3}, "other_saddles_or_held_points": {"about": "These are the structures' own B3LYP-D4 energies, with no thermal terms, above the reactants' complex. None is on the paths above.", "list": [{"between": ["the products' complex", "an adduct"], "is_a_saddle": true, "energy_kJ_per_mol": 24.4, "changing_bonds_ang": ["Si–N 2.45", "O–H 1.10", "F–H 1.28"]}, {"between": ["intermediate 1", "an adduct"], "is_a_saddle": true, "energy_kJ_per_mol": 48.1, "changing_bonds_ang": ["N–H 1.36", "O–H 1.18"]}, {"between": ["an adduct", "a side reaction's product"], "is_a_saddle": true, "energy_kJ_per_mol": 49.1, "changing_bonds_ang": ["Si–O 2.06", "N–H 1.37", "F–H 1.34", "O–H 1.07", "O–H 1.17"]}, {"between": ["the reactants' complex", "an adduct"], "is_a_saddle": true, "energy_kJ_per_mol": 54.1, "changing_bonds_ang": ["Si–F 2.20"]}]}, "starts_in_the_search": 9035, "series": ["Si(OH)₂R–NHSiH₃, in which what changes is the group R on the centre", "Si(CH₃)(OH)₂–NHSiH₃ with each etchant"], "structures_ang": {"the separate cluster": ["C -0.008 -0.549 2.143", "Si 0.574 -0.243 0.418", "O 1.085 1.316 0.178", "O 1.817 -1.319 0.195", "N -0.629 -0.401 -0.797", "Si -1.190 0.758 -1.954", "H 0.818 -0.447 2.865", "H -0.801 0.164 2.418", "H -0.417 -1.569 2.237", "H 1.729 1.692 0.794", "H 2.208 -1.370 -0.691", "H -1.064 -1.321 -0.870", "H -2.268 0.112 -2.743", "H -0.120 1.199 -2.888", "H -1.734 1.979 -1.305"], "the reactants' complex": ["C 1.089 -2.217 2.093", "Si 0.543 -1.162 0.677", "O 0.847 -1.976 -0.722", "O 1.436 0.242 0.588", "N -1.120 -0.747 0.849", "Si -2.277 -1.203 2.044", "F -1.903 0.998 -1.512", "F 1.691 0.560 -3.749", "F -0.563 2.820 -1.105", "O -0.460 -0.931 -2.866", "O 0.208 2.491 1.457", "O 1.779 1.714 -1.664", "H 2.149 -2.493 1.978", "H 0.979 -1.681 3.049", "H 0.501 -3.148 2.151", "H 0.388 -1.639 -1.535", "H 1.042 1.040 1.029", "H -1.492 -0.138 0.111", "H -2.518 -2.672 2.078", "H -3.557 -0.521 1.730", "H -1.850 -0.816 3.415", "H 1.739 1.068 -2.831", "H -1.287 1.862 -1.326", "H 0.258 -0.433 -3.308", "H -1.015 -0.240 -2.446", "H 0.802 3.215 1.708", "H -0.109 2.720 0.552", "H 0.931 2.214 -1.541", "H 1.770 1.072 -0.907"], "saddle 1": ["C 0.393 -0.672 -2.752", "Si 0.691 -0.059 -1.033", "O 1.370 1.397 -0.643", "O 1.896 -1.074 -0.484", "N -0.631 -0.603 0.150", "Si -0.490 -2.293 0.796", "F -0.675 1.004 2.343", "F 1.450 1.127 3.208", "F -0.962 1.363 -1.568", "O -3.126 -0.052 -1.443", "O -1.658 2.849 0.562", "O 3.186 -0.416 1.834", "H 0.541 0.139 -3.480", "H 1.080 -1.496 -2.994", "H -0.641 -1.030 -2.864", "H 0.788 2.142 -0.857", "H 0.458 1.077 2.806", "H -0.647 0.054 0.974", "H -1.800 -2.582 1.420", "H -0.244 -3.199 -0.341", "H 0.584 -2.317 1.802", "H 3.965 0.131 1.649", "H -1.563 -0.480 -0.289", "H -2.397 0.601 -1.611", "H -3.768 0.424 -0.895", "H -1.321 2.271 1.277", "H -1.436 2.348 -0.257", "H 2.374 -0.823 0.345", "H 2.581 0.169 2.344"], "intermediate 1": ["C -0.899 2.925 0.437", "Si -0.860 1.253 -0.396", "O 0.391 0.893 -1.433", "O -1.947 0.033 0.042", "N 0.246 0.440 1.181", "Si -0.650 0.171 2.707", "F -1.864 1.731 -1.699", "F 2.865 0.510 -0.699", "F 3.274 -1.736 -0.807", "O -1.092 -2.517 -0.796", "O 0.084 -1.326 -3.038", "O 1.179 -2.419 0.799", "H -0.147 3.063 1.227", "H -0.749 3.708 -0.323", "H -1.893 3.094 0.883", "H 1.309 0.746 -1.087", "H -2.788 0.090 -0.434", "H 1.061 1.043 1.334", "H -1.257 -1.172 2.658", "H 0.310 0.247 3.835", "H -1.674 1.221 2.868", "H 3.091 -0.641 -0.760", "H 0.636 -0.477 0.898", "H -0.696 -2.223 -1.649", "H -1.457 -1.684 -0.425", "H 0.977 -1.664 -3.205", "H 0.222 -0.493 -2.524", "H 1.933 -2.264 0.191", "H 0.396 -2.550 0.215"], "saddle 2": ["C -1.107 2.648 -0.348", "Si -1.199 1.016 -1.227", "O 0.088 0.487 -2.092", "O -2.244 -0.167 -0.662", "N 0.013 0.190 0.723", "Si -0.940 -0.086 2.173", "F -2.138 1.445 -2.545", "F 2.552 0.146 -1.253", "F 3.037 -1.942 -0.396", "O -1.380 -2.803 -0.651", "O 2.587 2.007 0.661", "O 0.919 -3.187 0.890", "H -0.073 2.885 -0.059", "H -1.482 3.454 -0.996", "H -1.715 2.633 0.569", "H 0.982 0.345 -1.695", "H -3.086 -0.204 -1.142", "H 0.772 0.867 0.861", "H -1.674 -1.361 2.036", "H -0.080 -0.160 3.385", "H -1.889 1.036 2.356", "H 2.816 -0.988 -0.788", "H 0.457 -0.675 0.404", "H -1.194 -3.010 -1.579", "H -1.682 -1.865 -0.658", "H 3.217 1.719 1.338", "H 2.664 1.334 -0.056", "H 1.651 -2.737 0.423", "H 0.126 -3.029 0.330"], "the products' complex": ["C 0.073 -3.349 1.937", "Si -0.179 -2.659 0.256", "O 1.233 -2.130 -0.375", "O -1.327 -1.501 0.260", "N -0.602 2.120 -0.455", "Si -1.323 3.748 -0.726", "F -1.535 -0.020 -1.755", "F 1.938 1.733 -1.024", "F -0.710 -3.858 -0.717", "O -0.440 0.609 2.020", "O 2.170 0.218 1.106", "O 1.038 -0.369 -2.333", "H 0.825 -4.154 1.920", "H 0.423 -2.562 2.624", "H -0.869 -3.761 2.334", "H 1.203 -1.502 -1.164", "H -1.058 1.348 -1.020", "H 0.436 2.064 -0.704", "H -1.158 4.049 -2.162", "H -0.579 4.699 0.124", "H -2.746 3.668 -0.341", "H -1.451 -0.913 -0.565", "H 2.006 -0.665 0.724", "H 0.517 0.496 1.808", "H -0.866 -0.128 1.536", "H -0.656 1.789 0.532", "H 2.139 0.821 0.315", "H 0.062 -0.222 -2.251", "H 1.438 0.434 -1.903"], "saddle 3": ["C -0.078 -1.760 1.568", "Si 0.701 -0.462 0.489", "O -0.546 0.735 0.522", "O 0.662 -0.721 -1.167", "N 1.979 0.506 1.119", "Si 1.881 2.067 1.847", "F 2.361 -1.933 0.252", "F 2.214 -4.247 0.506", "F -2.863 0.222 0.699", "O -3.562 -0.192 -1.914", "O -0.618 2.605 -1.405", "O -1.063 0.430 -2.981", "H 0.665 -2.235 2.223", "H -0.543 -2.549 0.955", "H -0.863 -1.316 2.200", "H -0.501 1.468 -0.153", "H 1.342 -1.351 -1.452", "H 2.888 0.049 1.160", "H 3.239 2.413 2.341", "H 1.451 3.127 0.898", "H 0.942 2.114 3.000", "H 2.264 -3.228 0.402", "H -1.835 0.435 0.642", "H -3.372 -0.088 -0.956", "H -3.805 -1.124 -2.020", "H 0.245 2.995 -1.615", "H -0.777 1.924 -2.109", "H -1.961 0.176 -2.664", "H -0.447 -0.062 -2.390"], "intermediate 2": ["C 2.018 1.470 1.798", "Si 1.003 0.266 0.804", "O -0.547 0.626 2.004", "O 0.776 -1.294 1.365", "N 0.057 0.847 -0.551", "Si 0.718 1.271 -2.105", "F -2.591 -0.671 1.471", "F -0.568 -3.397 -1.101", "F 2.281 -0.224 -0.269", "O 2.088 -2.702 -1.608", "O -3.698 1.481 0.359", "O -1.770 -1.351 -0.868", "H 1.434 2.362 2.076", "H 2.360 0.996 2.733", "H 2.906 1.798 1.238", "H -0.815 1.555 2.081", "H 1.336 -1.957 0.938", "H -0.763 1.401 -0.302", "H -0.337 2.032 -2.822", "H 1.930 2.127 -2.024", "H 1.053 0.070 -2.905", "H -1.107 -2.505 -0.975", "H -1.403 0.079 1.816", "H 1.157 -2.943 -1.430", "H 2.190 -1.815 -1.217", "H -3.132 1.646 -0.409", "H -3.314 0.670 0.776", "H -1.100 -0.625 -0.918", "H -2.163 -1.212 0.046"], "saddle 4": ["C 1.465 2.476 0.214", "Si 0.156 1.146 0.348", "O 1.202 -0.099 -0.490", "O -0.008 0.190 1.730", "N -1.053 0.890 -0.993", "Si -0.483 0.877 -2.669", "F 3.516 -0.398 -0.043", "F 0.094 -2.583 -0.545", "F -0.978 2.260 1.067", "O 1.041 -2.381 1.875", "O -2.494 -0.875 2.081", "O -2.050 -1.388 -0.509", "H 1.647 2.915 1.209", "H 2.423 2.128 -0.195", "H 1.093 3.293 -0.427", "H 0.827 -1.008 -0.567", "H 0.494 -0.656 1.752", "H -1.837 1.541 -0.885", "H -1.603 1.380 -3.504", "H 0.691 1.756 -2.866", "H -0.157 -0.503 -3.090", "H -1.196 -1.981 -0.523", "H 2.486 -0.250 -0.232", "H 0.717 -2.567 0.952", "H 2.006 -2.441 1.820", "H -1.600 -0.445 2.099", "H -2.431 -1.622 2.695", "H -1.631 -0.324 -0.751", "H -2.334 -1.330 0.448"]}, "run_times": ["search by a learned potential (OrbMol-v2) plus a model of solvation (29 atoms): 998 s on 32 vCPUs (AMD EPYC).", "convergence of saddles, with the descents to their ends, by B3LYP-D4 in C-PCM water, in PySCF, 8 runs (29 atoms): 540 to 1,574 s each on 8 vCPUs (AMD EPYC).", "relaxation of the lowest candidates by B3LYP-D4 in C-PCM water, in PySCF, 5 runs (29 atoms): 96 to 817 s each on 8 vCPUs (AMD EPYC, Intel Xeon).", "vibrations by B3LYP-D4 in C-PCM water, in PySCF, 8 runs (29 atoms): 497 to 876 s each on 32 vCPUs (AMD EPYC).", "def2-TZVPD single points in PySCF, in four functionals in SMD water, and in ωB97M-V also in C-PCM and a vacuum, 16 runs (2 to 29 atoms): 11 to 1,487 s each on 4 vCPUs (AMD EPYC, Intel Xeon).", "search by a learned potential (OrbMol-v2) plus a model of solvation, 2 runs (14 to 15 atoms): 196 to 416 s each on 16 vCPUs (AMD EPYC).", "relaxation of the lowest candidates by B3LYP-D4 in C-PCM water, in PySCF, 5 runs (2 to 15 atoms): 12 to 168 s each on 4 vCPUs (AMD EPYC).", "vibrations by B3LYP-D4 in C-PCM water, in PySCF (15 atoms): 146 s on 16 vCPUs (Intel Xeon).", "vibrations by B3LYP-D4 in C-PCM water, in PySCF, 4 runs (2 to 14 atoms): 7 to 177 s each on 4 vCPUs (AMD EPYC, Intel Xeon).", "search by a learned potential (OrbMol-v2) plus a model of solvation, 3 runs (2 to 10 atoms): 11 to 195 s each on 4 vCPUs (AMD EPYC)."]}